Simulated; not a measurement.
{"formula": "TlCuMn2Cl8", "space_group": "P-3", "property": "band gap", "method": {"name": "HSE06, without phonons or spin–orbit coupling, but for the values that name the coupling", "program": "dft", "known_error": "In our tests on 44 magnetic insulators of 3d metals, HSE06 missed the measured gap, mostly an edge of absorption, by 0.7 eV on average, and was usually too wide."}, "notes": ["The least direct gap is taken within one spin.", "HSE06's band edges were sought on its k-mesh, at points where the ground state's bands lie at or near their edges, and where its own levels pointed to a narrower gap. So a place that symmetry doesn't fix is usually taken from those bands, and is only rough.", "HSE06 can hold up moments and open a false gap in a compound that is really a metal, as many with one d electron or a mixed valence are.", "That is with the moments along c, and is only an estimate, since a magnet's band edges may be other states in the two methods.", "Coordinates of k are in the reciprocal axes of the conventional cell.", "The remaining notes are on the crystal's structure and ground state.", "r²SCAN binds monovalent Cu in halides too weakly against divalent Cu and the metal, by 0.3 to 0.5 eV for each Cu atom in our tests against measurement. So it makes the real CuCl, CuBr and CuI unstable, and halides with less Cu too stable.", "r²SCAN+U+rVV10 can choose the wrong magnetic order, or give one to a crystal that really has none."], "values": {"band_gap_eV": 0.77, "gap_type": "indirect", "valence_top_at": "Γ", "conduction_bottom_at": "near k = (0.13, 0.3, 0.38)", "least_direct_gap_eV": 0.9, "least_direct_gap_at": "L", "band_gap_with_spin_orbit_eV": 0.77, "sizes_of_the_largest_moments_within_atomic_spheres_μB": {"Mn": 4.2, "Cu": 0.76, "Cl": 0.1}}, "structure": {"cell": {"a": 6.21, "c": 8.587}, "sites": [["Tl", "1a", 0, 0, 0], ["Cu", "1b", 0, 0, 0.5], ["Mn", "2d", "1/3", "2/3", 0.2687], ["Cl", "2d", "1/3", "2/3", 0.0027], ["Cl", "6g", -0.0259, 0.2931, 0.3382]], "relaxed_in": "r²SCAN+U+rVV10 (U = 1.7 eV on Mn)", "starting_structure": "a calculated one from the Alexandria database"}, "ground_state": {"method": "r²SCAN+U+rVV10", "program": "dft", "energy_above_hull_meV_per_atom": 110, "band_gap_eV": 0.23, "band_gap_with_spin_orbit_eV": 0.23, "magnetic_order": "ferrimagnetic"}, "notes_on_the_results": {"notes": ["Both edges belong to the majority spin.", "Spin–orbit coupling doesn't change the gap in r²SCAN+U+rVV10 on this structure, and so is taken not to change HSE06's.", "The coupling changes the ground state's gap by at most a third, and on average narrows its direct gaps by under a third of the least one, so the bands are taken not to be inverted by it."]}, "run_times": {"this_property": ["HSE06 single point with band energies, 3 runs (12 atoms, 24 k-points, spin-polarised): from 52 s to 83 s (both of those: bands at 4 k-points) on 16 vCPUs (Intel Xeon), summing to 3.3 min.", "PBEsol+U single point, 6 runs (12 atoms, 12 k-points, spin-polarised): 9 to 17 s each on 4 vCPUs (Intel Xeon), summing to 85 s.", "PBEsol+U search for the lowest filling of the orbitals (12 atoms, 12 k-points, spin-polarised, light settings): 12 s on 4 vCPUs (Intel Xeon).", "Together these used 59 vCPU-minutes."]}}